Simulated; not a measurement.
{"material": "P4₂/mnm MgF₂(100) on monolayer WS₂", "what": "A dielectric film's permittivity, and the inverse capacitance of its ideal interface, calculated in r²SCAN+rVV10", "check_against_measurements": "The interface capacitance from this method failed its check against measurements, so it is only an ideal, abrupt interface's and shouldn't be taken for a real device's. On six measured capacitors it did worse than guessing, being about 60 m²/F too low for two of amorphous Al₂O₃, for which sapphire stood in, and from 7 too low to 9 too high for the others. The permittivities were far better than guessing, but also missed the bars that were set beforehand: the static one through a few crystals with soft modes, and the electronic one narrowly.", "cell": {"method": "Both lattices are from r²SCAN+rVV10 in VASP, and the channel is strained to fit the film. This is the pair's smallest fit, whose faces needn't be those that would grow. The learned potential PET-MAD, with D3's dispersion, relaxed 32 placings and chose the endings and how the two lie, on a thicker channel that was then cut to one layer. r²SCAN+rVV10 in our DFT code then relaxed the stack to 0.01 eV/Å, within any symmetry that it nearly had, and with the channel's furthest plane of atoms held where that potential left it. The DFT runs have no spin. It wasn't searched for unstable modes, and nothing tests whether the two would react.", "film": {"bulk_lattice_lengths_A": [4.586, 4.586, 3.027], "atoms": 240, "thickness_between_outer_atoms_A": 22.7, "plane_at_the_interface_before_relaxing": "8 F"}, "channel": {"bulk_lattice_lengths_A": [3.167, 3.167, 12.419], "atoms": 39, "thickness_between_outer_atoms_A": 3.2, "plane_at_the_interface_before_relaxing": "13 S", "strain_in_the_plane": "+0.6% and −2.2%"}, "shortest_distance_across": "3.02 Å, from the channel's S to the film's F"}, "warnings": ["The film meets the channel with a bare cut of its crystal, whose atoms lack neighbours. A real, passivated face may lie further off, and each Å of vacuum adds 11.3 m²/F."], "definitions": "The permittivity is along the film's normal. For a film of thickness t, 1/C per area is t/(ε ε₀) plus this one interface's inverse capacitance, and a capacitor's other interface adds its own. t counts from where the film would begin if all its atoms had the density of its middle, and each Å by which that plane is moved into the film adds 11.29/ε m²/F. A negative value only means that the film acts thinner than t. The added oxide thickness is the same quantity in Å of SiO₂. The channel's quantum capacitance is left out, and is a further term in series, which can be far larger. Here t counts from 2.61 Å above the channel's highest atom. Our DFT code's own output counts t from the input's dielectric_boundary, midway between the two sides, so it prints another value.", "with_relaxed_ions": {"method": "r²SCAN+rVV10, on 6×3 k-points with 0.026 eV of Fermi–Dirac smearing. A charged sheet over the film draws in 3×10¹² electrons per cm², and the values come from a straight line through the potential's change in the film. The ions relax in its field, at 0 K, with the film free along its normal and in shear but clamped in its plane. Constant forces cancel those that the first relaxation left.", "program": "Our DFT code (PAW, 500 eV)", "known_error": "The permittivity was a median of 4% from measurements at room temperature, on 39 crystals, but four of the five measured above 30 came out 18 to 110% too high. The inverse capacitance failed its check, and in trials on about 40 stacks a thicker film, a tighter relaxation or an electrode's finer k-mesh moved it by up to 0.8 m²/F, but for one that then fell into another structure.", "errors_from_the_lines_bend_and_any_leak_alone": {"permittivity": 0.04, "inverse_capacitance_m2_per_F": 0.2}, "static_permittivity": 5.37, "inverse_interface_capacitance_m2_per_F": 11.1, "added_oxide_thickness_A": 3.8}, "with_frozen_ions": {"method": "r²SCAN+rVV10, on 6×3 k-points with 0.026 eV of Fermi–Dirac smearing. A charged sheet over the film draws in 3×10¹² electrons per cm², and the values come from a straight line through the potential's change in the film. The ions are frozen.", "program": "Our DFT code (PAW, 500 eV)", "known_error": "The permittivity was 5% too high on average, against 36 measured crystals. This inverse capacitance wasn't compared with measurements. A k-mesh twice as fine moved it by up to 0.3 m²/F on ten electrodes. VASP repeated it within 0.5 on five of the six stacks that had a value in both codes.", "errors_from_the_lines_bend_and_any_leak_alone": {"permittivity": 0.0002, "inverse_capacitance_m2_per_F": 0.006}, "electronic_permittivity": 1.96, "inverse_interface_capacitance_m2_per_F": 15.9, "added_oxide_thickness_A": 5.5}, "bulk_crystal": {"method": "The dielectric response of the film's bulk crystal in r²SCAN+rVV10, along the film's normal, at 0 K and in a fixed cell", "program": "our DFT code", "known_error": "Against measurements, the electronic value was 5% too high on average (41 crystals). The static one was a median of 5% off (43), but up to 60% too high where a mode is soft, and over three times too high in rutile.", "pressure_at_this_lattice_GPa": 1.2, "static_permittivity": 5.29, "electronic_permittivity": 1.96}, "structure": {"about": "As relaxed above. The first 240 atoms are the film's.", "cell_in_the_plane_A": [[3.027, 4.586], [-18.16, 9.173]], "symbols": "F Mg F F Mg F F Mg F F Mg F F Mg F F Mg F F Mg F F Mg F F Mg F F Mg F F Mg F F Mg F F Mg F F Mg F F Mg F F Mg F F Mg F F Mg F F Mg F F Mg F F Mg F F Mg F F Mg F F Mg F F Mg F F Mg F F Mg F F Mg F F Mg F F Mg F F Mg F F Mg F F Mg F F Mg F F Mg F F Mg F F Mg F F Mg F F Mg F F Mg F F Mg F F Mg F F Mg F F Mg F F Mg F F Mg F F Mg F F Mg F F Mg F F Mg F F Mg F F Mg F F Mg F F Mg F F Mg F F Mg F F Mg F F Mg F F Mg F F Mg F F Mg F F Mg F F Mg F F Mg F F Mg F F Mg F F Mg F F Mg F F Mg F F Mg F F Mg F F Mg F F Mg F F Mg F F Mg F F Mg F F Mg F F Mg F F Mg F F Mg F S W S S W S S W S S W S S W S S W S S W S S W S S W S S W S S W S S W S S W S", "positions_A": "-15.09 10.92 34.78; -13.57 11.55 33.83; -15.09 12.64 33.00; -13.57 10.28 32.36; -15.09 9.32 31.50; -13.57 12.96 30.63; -15.09 10.68 30.07; -13.57 11.61 29.19; -15.09 12.54 28.30; -13.57 10.24 27.77; -15.09 9.32 26.88; -13.57 12.98 25.98; -15.09 10.69 25.46; -13.57 11.61 24.57; -15.09 12.53 23.67; -13.57 10.24 23.15; -15.09 9.32 22.25; -13.57 12.98 21.36; -15.09 10.69 20.84; -13.57 11.61 19.94; -15.09 12.54 19.05; -13.57 10.25 18.52; -15.09 9.32 17.63; -13.57 12.96 16.75; -15.09 10.66 16.19; -13.58 11.62 15.32; -15.09 12.59 14.48; -13.58 10.34 13.83; -15.10 9.26 12.99; -16.61 8.55 12.09; -12.06 10.92 34.78; -10.55 11.55 33.83; -15.09 8.05 33.00; -10.55 10.28 32.36; -12.06 9.32 31.50; -13.57 8.38 30.63; -12.06 10.68 30.07; -10.55 11.61 29.19; -15.09 7.95 28.30; -10.55 10.24 27.77; -12.06 9.32 26.88; -13.57 8.40 25.98; -12.06 10.69 25.46; -10.55 11.61 24.57; -15.09 7.94 23.67; -10.55 10.24 23.15; -12.06 9.32 22.25; -13.57 8.40 21.36; -12.06 10.69 20.84; -10.55 11.61 19.94; -15.09 7.95 19.05; -10.55 10.25 18.52; -12.06 9.31 17.63; -13.58 8.37 16.76; -12.06 10.66 16.18; -13.58 7.03 15.32; -15.09 8.00 14.47; -10.54 10.36 13.79; -12.06 9.26 13.01; -13.58 8.64 12.04; -9.03 6.34 34.78; -7.52 6.97 33.83; -9.03 8.05 33.00; -7.52 5.70 32.36; -9.03 4.73 31.50; -7.52 8.38 30.63; -9.03 6.09 30.07; -7.52 7.02 29.19; -9.03 7.95 28.30; -7.52 5.66 27.77; -9.03 4.73 26.88; -7.52 8.40 25.98; -9.03 6.10 25.46; -7.52 7.02 24.57; -9.03 7.94 23.67; -7.52 5.65 23.15; -9.03 4.73 22.25; -7.52 8.40 21.36; -9.03 6.10 20.84; -7.52 7.02 19.94; -9.03 7.95 19.05; -7.52 5.66 18.52; -9.03 4.73 17.63; -7.52 8.37 16.76; -9.03 6.08 16.19; -7.52 7.02 15.32; -9.03 8.00 14.48; -7.51 5.77 13.80; -6.00 9.26 13.00; -7.51 8.63 12.04; -12.06 6.34 34.78; -10.55 6.97 33.83; -12.06 8.05 33.00; -10.55 5.70 32.36; -9.03 9.32 31.50; -10.55 8.38 30.63; -9.03 10.68 30.07; -10.55 7.02 29.19; -12.06 7.95 28.30; -10.55 5.66 27.77; -9.03 9.32 26.88; -10.55 8.40 25.98; -9.03 10.69 25.46; -10.55 7.02 24.57; -12.06 7.94 23.67; -10.55 5.65 23.15; -9.03 9.32 22.25; -10.55 8.40 21.36; -9.03 10.69 20.84; -10.55 7.02 19.94; -12.06 7.95 19.05; -10.55 5.66 18.52; -9.03 9.31 17.63; -10.55 8.37 16.76; -9.04 10.66 16.19; -10.55 7.03 15.32; -12.07 8.00 14.48; -10.54 5.75 13.82; -9.03 9.25 13.00; -10.55 8.53 12.13; -6.01 6.34 34.78; -4.49 6.97 33.83; -6.01 8.05 33.00; -4.49 5.70 32.36; -6.01 4.73 31.50; -4.49 8.38 30.63; -6.01 6.09 30.07; -4.49 7.02 29.19; -6.01 7.95 28.30; -4.49 5.66 27.77; -6.01 4.73 26.88; -4.49 8.40 25.98; -6.01 6.10 25.46; -4.49 7.02 24.57; -6.01 7.94 23.67; -4.49 5.65 23.15; -6.01 4.73 22.25; -4.49 8.40 21.36; -6.01 6.10 20.84; -4.49 7.02 19.94; -6.01 7.95 19.06; -4.49 5.66 18.52; -6.00 4.73 17.63; -4.49 8.37 16.76; -6.00 6.07 16.18; -4.49 7.03 15.31; -6.01 8.00 14.48; -4.49 5.76 13.81; -5.99 4.67 13.00; -7.51 3.97 12.10; -2.98 6.34 34.78; -1.47 6.97 33.83; -6.01 3.46 33.00; -1.47 5.70 32.36; -2.98 4.73 31.50; -4.49 3.79 30.63; -2.98 6.09 30.07; -1.47 7.02 29.19; -6.01 3.36 28.30; -1.47 5.66 27.77; -2.98 4.73 26.88; -4.49 3.81 25.98; -2.98 6.10 25.46; -1.47 7.02 24.57; -6.01 3.36 23.67; -1.47 5.65 23.15; -2.98 4.73 22.25; -4.49 3.81 21.36; -2.98 6.10 20.84; -1.47 7.03 19.94; -6.01 3.36 19.05; -1.47 5.66 18.52; -2.98 4.73 17.63; -4.49 3.79 16.76; -2.98 6.08 16.18; -4.49 2.44 15.32; -6.00 3.42 14.48; -1.47 5.77 13.80; -2.98 4.67 12.99; -4.49 4.01 12.05; 0.05 1.75 34.78; -16.60 11.55 33.83; 0.05 3.46 33.00; -16.60 10.28 32.36; 0.05 0.15 31.50; 1.56 3.79 30.63; 0.05 1.50 30.07; 1.56 2.44 29.19; 0.05 3.36 28.30; -16.60 10.24 27.77; 0.05 0.15 26.88; 1.56 3.81 25.98; 0.05 1.52 25.46; 1.56 2.44 24.57; 0.05 3.36 23.67; -16.60 10.24 23.15; 0.05 0.14 22.25; 1.56 3.81 21.36; 0.05 1.52 20.84; 1.56 2.44 19.94; 0.05 3.37 19.05; -16.60 10.25 18.52; 0.05 0.14 17.63; 1.56 3.79 16.75; 0.05 1.49 16.18; 1.56 2.44 15.31; 0.05 3.42 14.47; -16.60 10.36 13.79; -15.10 13.85 13.00; 1.55 4.02 12.06; -2.98 1.75 34.78; -1.47 2.38 33.83; -2.98 3.46 33.00; -1.47 1.11 32.36; 0.05 4.73 31.50; -1.47 3.79 30.63; 0.05 6.09 30.07; -1.47 2.44 29.19; -2.98 3.36 28.30; -1.47 1.07 27.77; 0.05 4.73 26.88; -1.47 3.81 25.98; 0.05 6.10 25.46; -1.47 2.44 24.57; -2.98 3.36 23.67; -1.47 1.06 23.15; 0.05 4.73 22.25; -1.47 3.81 21.36; 0.05 6.10 20.84; -1.47 2.44 19.94; -2.98 3.37 19.05; -1.47 1.08 18.52; 0.05 4.73 17.63; -1.47 3.79 16.75; 0.05 6.08 16.18; -1.47 2.45 15.31; -2.98 3.41 14.47; -1.47 1.18 13.81; 0.04 4.68 12.99; -1.47 4.00 12.06; -5.17 8.61 6.04; -6.42 3.92 7.65; -5.21 8.64 9.18; -2.61 6.85 6.09; -3.86 2.16 7.67; -2.64 6.87 9.24; -5.40 5.44 6.07; -3.62 5.34 7.66; -5.44 5.47 9.22; -0.06 5.10 6.10; 1.74 4.99 7.67; -0.05 5.10 9.25; -2.85 3.68 6.10; -1.06 3.58 7.68; -2.86 3.69 9.24; -15.67 12.53 6.07; -13.86 12.40 7.62; -15.63 12.50 9.21; -0.30 1.94 6.09; -16.65 10.99 7.64; -0.27 1.92 9.24; -13.11 10.76 6.02; -11.30 10.64 7.57; -13.08 10.74 9.17; -15.90 9.35 6.05; -14.09 9.22 7.60; -15.86 9.33 9.19; -10.53 8.99 6.00; -8.74 8.87 7.58; -10.54 8.99 9.14; -13.34 7.58 6.00; -11.54 7.46 7.57; -13.32 7.56 9.15; -7.97 7.21 6.02; -6.19 7.10 7.61; -8.00 7.22 9.17; -10.77 5.80 6.00; -8.98 5.69 7.59; -10.78 5.81 9.15"}, "run_times": ["structure search with the learned potential PET-MAD and D3 (318 atoms): 544 s on 16 vCPUs (Intel Xeon).", "r²SCAN+rVV10 relaxation of the stack in our DFT code (279 atoms): 995 s on 32 vCPUs (AMD EPYC).", "r²SCAN+rVV10 gating of the stack with frozen ions in our DFT code (279 atoms): 907 s on 60 vCPUs (AMD EPYC).", "r²SCAN+rVV10 gating of the stack with relaxed ions in our DFT code (279 atoms): 9,158 s on 60 vCPUs (Intel Xeon).", "r²SCAN+rVV10 dielectric response of the bulk crystal in our DFT code (6 atoms): 23 s on 16 vCPUs (AMD EPYC)."]}